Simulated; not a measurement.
{"formula": "SrAgSBr", "space_group": "R-3m", "property": "band gap", "method": {"name": "HSE06, without phonons or spin–orbit coupling, but for the values that name the coupling", "program": "dft", "known_error": "In our tests on 80 compounds of Cu or Ag, HSE06 missed the measured gap by 0.35 eV on average, and was usually too narrow."}, "notes": ["Coordinates of k are in the reciprocal axes of the conventional cell."], "values": {"band_gap_eV": 2.75, "gap_type": "direct", "valence_top_at": "Γ", "conduction_bottom_at": "Γ", "least_direct_gap_eV": 2.75, "band_gap_with_spin_orbit_eV": 2.73}, "structure": {"cell": {"a": 4.331, "c": 39.82}, "sites": [["Ag", "6c", 0, 0, 0.1879], ["Sr", "6c", 0, 0, 0.4135], ["S", "6c", 0, 0, 0.1215], ["Br", "6c", 0, 0, 0.2952]], "relaxed_in": "r²SCAN+rVV10", "starting_structure": "a calculated one from the Alexandria database"}, "ground_state": {"method": "r²SCAN+rVV10", "program": "dft", "energy_above_hull_meV_per_atom": 35, "band_gap_eV": 2.06, "magnetic_order": "none"}, "notes_on_the_results": {"notes": ["The valence bands are as high at a point near k = (0.04, 0.04, 0.17), to within 0.01 eV.", "The gap with spin–orbit coupling is HSE06's, less the 0.02 eV that the coupling takes from the gap in r²SCAN on this structure."]}, "run_times": {"this_property": ["HSE06 single point with band energies (8 atoms, 64 k-points, bands at 3 k-points): 15 s on 16 vCPUs (AMD EPYC).", "r²SCAN single point, 2 runs (8 atoms): 6 s (64 k-points) and 15 s (196 k-points) on 4 vCPUs (Intel Xeon).", "r²SCAN single point with band energies, 4 runs (8 atoms, 64 k-points): from 5 s (bands at 3 k-points) to 13 s (bands at 15 k-points) on 4 vCPUs (Intel Xeon), summing to 35 s.", "r²SCAN+SOC single point with band energies (8 atoms, 64 k-points, with a search for the band edges over many further k-points): 15 s on 16 vCPUs (Intel Xeon).", "Together these used 12 vCPU-minutes.", "Of these, the runs added for a study of the band edges with spin–orbit coupling (methods run: r²SCAN, r²SCAN+SOC) used 7.7 vCPU-minutes.", "A calculation may also rest on runs that weren't added for it."]}}